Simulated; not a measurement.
{"material": "CuS₂ on ZnTe(001)", "family": "metallic compounds on III–V and II–VI semiconductors", "design": {"semiconductor": "ZnTe", "face": "(001)", "contact": "CuS2"}, "name": "CuS₂ on ZnTe(001)", "semiconductor": "ZnTe", "semiconductor_face": "(001)", "contact": "CuS2", "contact_structure": "relaxed from COD 9000742", "contact_space_group": "Pa-3", "spin": "none, so any magnetic order is left out", "terminating_element": null, "segregated_element": null, "method": "Periodic cells of alternating semiconductor and contact, each with two interfaces and its own orientation of the contact, which takes the strain. The learned potential PET-MAD chose each cell's endings and arrangement. Our DFT code then relaxed all but the semiconductor's middle in r²SCAN (PAW, 480 eV). A barrier joins r²SCAN's Fermi level to the bulk's HSE06 band edges through the electrostatic potential in that middle, with spin–orbit coupling in the valence edge. It and the interface energy are means of the cell's two interfaces. The interface energy is against the bulk semiconductor and the strained contact, whose strain energy is the learned potential's, at the chemical potentials given, which are in the middle of any range that is left free, and against the pure element for any added atoms. That with no reservoir has each cell at the potentials that favour it least, of those that the two crystals allow. A relaxation has settled once its forces are under 0.12 eV/Å and the next step promises under 0.03 eV, or once they are under 0.35 eV/Å and two steps have gained under 0.03 eV.", "check_against_measurements": {"summary": "This method failed its comparison with measurements on such contacts. Against 47 published barriers of cleanly laid contacts on III–V crystals, nearly all pure metals and two on an antimony-covered face, it was 0.30 eV off (root mean square), and 0.19 eV too low on average. The difference between two contacts on one crystal was 0.22 eV off, which is worse than the 0.17 eV of predicting none, though the difference between two semiconductors under one metal did beat that. These compounds, the ordered alloys and interface energies are unchecked. So these values are this method's, and aren't known to be a real contact's.", "properties": {}}, "notes": ["every interface is clean and at 0 K; the search lets the outer 3 to 4 Å of each crystal mix, which for a reactive metal can take up most or all of the contact, as that may be only 11 Å thick", "the search is short and can miss the lowest arrangement, and the barriers have no image lowering or band bending", "the k-mesh is shifted to leave out the zone's centre, so states at a band's very edge aren't sampled; a negative barrier means that the Fermi level lies in the band, and its size is rough", "VASP supplied the band edges' small steps from the k-mesh to the true extrema, and the spin–orbit shift", "the comparison with measurements above has no II–VI crystal; in a separate one, electron barriers on ZnS, ZnTe and CdTe were nearly 0.4 eV too low"], "caution": "Some of these results are doubtful; see the notes after them.", "electron_barrier_eV": 1.93, "hole_barrier_eV": 0.03, "hse06_band_gap_eV": 1.96, "interface_energy_J_per_m2": -0.49, "interface_energy_with_no_reservoir_J_per_m2": -0.0, "values_are": "means over the cells", "cells_without_a_result": 0, "barrier_standard_error_eV": 0.14, "barrier_standard_error_is": "from the 0.14 eV by which such a contact's cells usually scatter", "chemical_potentials_against_the_elements_eV": {"Zn": -0.57, "Te": -0.57, "Cu": -0.28, "S": -0.14}, "cells": [{"contact_face": "(100)", "contact_strains_percent": [5.7, 5.7], "area_angstrom2": 37.4, "formula": "Cu10S20Te16Zn20", "electron_barrier_eV": 1.93, "hole_barrier_eV": 0.03, "interface_energy_J_per_m2": -0.49, "k_mesh": [4, 4, 1], "largest_force_eV_per_angstrom": 0.081, "relaxation_settled": true, "thickest_mixed_layer_angstrom": 2.2, "contact_atoms": 30, "contact_atoms_over_3.6_angstrom_from_the_semiconductors": 16, "structure_from_the_learned_potential": {"lattice_angstrom": [[4.324, 4.324, 0.0], [-4.324, 4.324, 0.0], [1.637, -1.396, 40.751]], "species": ["Cu", "Cu", "S", "S", "Cu", "S", "S", "Zn", "Zn", "Te", "Te", "Zn", "Zn", "Te", "Te", "Zn", "Zn", "Te", "Te", "Zn", "Zn", "Te", "Te", "Zn", "Zn", "Te", "Te", "Zn", "Zn", "Te", "Te", "Zn", "Zn", "Te", "Te", "Zn", "Zn", "Te", "Te", "Zn", "Zn", "S", "S", "Cu", "S", "S", "Zn", "Zn", "Cu", "Cu", "S", "S", "S", "S", "Cu", "Cu", "S", "S", "S", "S", "Cu", "Cu", "S", "S", "S", "S"], "cartesian_positions_angstrom": [[0.209, 6.392, -14.908], [0.202, 1.592, -14.813], [-2.769, 3.98, -14.337], [2.282, 4.749, -14.344], [0.559, 4.398, -12.853], [0.054, 2.293, -12.604], [-0.087, 6.452, -12.546], [-2.157, 2.22, -11.495], [-2.196, 6.43, -11.449], [2.182, 4.336, -9.941], [-2.169, 4.312, -9.889], [0.026, 4.329, -8.422], [4.312, 4.322, -8.393], [0.003, 2.17, -6.87], [-0.002, 6.48, -6.865], [2.162, 6.486, -5.35], [2.162, 2.162, -5.35], [-2.162, 4.324, -3.822], [2.162, 4.324, -3.822], [4.324, 4.324, -2.293], [0.0, 4.324, -2.293], [0.0, 2.162, -0.764], [0.0, 6.486, -0.764], [2.162, 6.486, 0.764], [2.162, 2.162, 0.764], [-2.162, 4.324, 2.293], [2.162, 4.324, 2.293], [4.324, 4.324, 3.822], [0.0, 4.324, 3.822], [0.0, 2.162, 5.35], [0.0, 6.486, 5.35], [2.164, 6.486, 6.902], [2.159, 2.161, 6.9], [2.165, 4.322, 8.406], [-2.175, 4.324, 8.408], [-0.005, 4.349, 9.945], [-0.008, 8.62, 9.979], [-0.016, 2.175, 11.418], [0.007, 6.468, 11.491], [2.098, 2.124, 12.984], [-2.098, 2.147, 13.049], [2.283, 4.329, 14.079], [-2.272, 4.3, 14.107], [0.001, 8.032, 14.641], [0.208, 2.359, 16.028], [-0.184, 6.297, 16.082], [1.192, 4.426, 16.17], [-2.284, 5.328, 16.301], [-0.887, 2.338, 17.927], [-0.164, 7.455, 17.97], [2.506, 4.636, 18.142], [-2.412, 3.974, 18.19], [-0.339, 6.059, 19.792], [0.468, 2.522, 19.789], [1.635, 4.656, 20.265], [-2.444, 4.872, 20.302], [-0.324, 7.668, 21.025], [-1.146, 2.519, 21.012], [0.988, 4.683, 22.504], [-2.487, 5.527, 22.546], [-0.331, 6.795, 23.126], [-0.308, 2.52, 23.122], [2.646, 4.719, 23.68], [-2.518, 3.858, 23.711], [-0.341, 5.998, 25.288], [0.502, 2.599, 25.257]]}, "structure_relaxed_in_r2scan": {"lattice_angstrom": [[4.324, 4.324, 0.0], [-4.324, 4.324, 0.0], [1.663, -1.46, 40.748]], "species": ["Cu", "Cu", "S", "S", "Cu", "S", "S", "Zn", "Zn", "Te", "Te", "Zn", "Zn", "Te", "Te", "Zn", "Zn", "Te", "Te", "Zn", "Zn", "Te", "Te", "Zn", "Zn", "Te", "Te", "Zn", "Zn", "Te", "Te", "Zn", "Zn", "Te", "Te", "Zn", "Zn", "Te", "Te", "Zn", "Zn", "S", "S", "Cu", "S", "S", "Zn", "Zn", "Cu", "Cu", "S", "S", "S", "S", "Cu", "Cu", "S", "S", "S", "S", "Cu", "Cu", "S", "S", "S", "S"], "cartesian_positions_angstrom": [[0.251, 6.449, -14.864], [0.154, 1.544, -14.787], [-2.752, 4.04, -14.32], [2.262, 4.756, -14.339], [0.481, 4.391, -12.956], [0.034, 2.278, -12.6], [-0.078, 6.454, -12.542], [-2.166, 2.195, -11.478], [-2.215, 6.428, -11.45], [2.192, 4.321, -9.939], [-2.154, 4.307, -9.898], [0.034, 4.322, -8.414], [4.327, 4.316, -8.387], [0.004, 2.164, -6.878], [0.002, 6.476, -6.875], [2.162, 6.486, -5.35], [2.162, 2.162, -5.35], [-2.162, 4.324, -3.822], [2.162, 4.324, -3.822], [4.324, 4.324, -2.293], [0.0, 4.324, -2.293], [0.0, 2.162, -0.764], [0.0, 6.486, -0.764], [2.162, 6.486, 0.764], [2.162, 2.162, 0.764], [-2.162, 4.324, 2.293], [2.162, 4.324, 2.293], [4.324, 4.324, 3.822], [0.0, 4.324, 3.822], [0.0, 2.162, 5.35], [0.0, 6.486, 5.35], [2.163, 6.484, 6.885], [2.159, 2.16, 6.882], [2.163, 4.32, 8.404], [-2.18, 4.324, 8.404], [-0.009, 4.345, 9.92], [-0.009, 8.622, 9.965], [-0.025, 2.181, 11.41], [-0.006, 6.46, 11.478], [2.092, 2.163, 12.975], [-2.111, 2.18, 13.03], [2.292, 4.357, 14.055], [-2.335, 4.33, 14.061], [-0.022, 8.008, 14.725], [0.194, 2.391, 16.038], [-0.221, 6.286, 16.13], [1.194, 4.449, 16.13], [-2.331, 5.324, 16.265], [-0.898, 2.365, 17.961], [-0.178, 7.478, 18.02], [2.478, 4.663, 18.117], [-2.429, 4.015, 18.188], [-0.311, 6.054, 19.806], [0.486, 2.502, 19.797], [1.54, 4.641, 20.205], [-2.43, 4.976, 20.262], [-0.279, 7.624, 21.088], [-1.095, 2.485, 21.062], [1.013, 4.674, 22.499], [-2.48, 5.512, 22.546], [-0.251, 6.752, 23.142], [-0.247, 2.461, 23.124], [2.661, 4.721, 23.707], [-2.518, 3.832, 23.718], [-0.293, 5.954, 25.258], [0.537, 2.576, 25.239]]}}], "notes_on_the_results": {"notes": ["in its cell the two crystals have mixed, so the interface isn't abrupt: the barrier there is that of the mixed layer found, and not of the contact's own crystal and face, and the interface energy includes the heat of that reaction, as far as this thin cell and short search let it go", "the search could add or remove atoms at the chemical potentials given, as if from a reservoir, and the interface energy includes what that gained; had the two crystals been their only source, with pure elements left over, the same cells would give 0.00 J/m², or less if those elements reacted in turn", "the calculated gap is 0.2 to 0.4 eV narrower than the measured one"]}, "run_times": ["structure search with the learned potential PET-MAD (66 atoms): 358 s on 16 vCPUs (Intel Xeon).", "r²SCAN relaxation in our DFT code (66 atoms): 38 s on 16 vCPUs (AMD EPYC).", "r²SCAN single point in our DFT code (66 atoms): 115 s on 16 vCPUs (AMD EPYC)."]}